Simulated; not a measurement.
{"material": "amorphous SiO₂/largely crystalline HfO₂ with an oxide layer of 75% Ga and 25% Tl", "family": "dipole layers between amorphous silica and largely crystalline hafnia", "design": {"dopant": "Tl", "codopant": "Ga", "share": 75}, "added_cations_1e14_per_cm2": {"Ga": 5.44, "Tl": 1.81}, "method": "Learned potentials made this structure. NEP89 quenched the two films, and PET-MAD relaxed them, and then, with every mass set to 25 u, melted the middle of the stack at 5000 K, held it at 3200 K for 4.5 ps, cooled it to 1400 K in 9 ps and then to 100 K, and relaxed it. r²SCAN at 500 eV (PAW, Γ point, dipole correction) then relaxed it for up to 12 steps, towards 0.12 eV/Å. Atoms tagged 0 stayed where the potentials put them, and those tagged 2 moved as one body. The undoped stacks' and crystalline oxides' values were calculated beforehand in the DFT code, with the same PAW files. A threshold shift is the vacuum step of a blank, which is the same stack with a layer of HfO₂, less this stack's.", "check_against_measurements": "This method missed its check: for six elements, differences between mean shifts were 0.32 V off, where 0.25 was allowed and predicting no change gives 0.44. That supports a large change's direction, and not its size. The other quantities are unchecked. No measured shift was compared for Ga. No measured shift was compared for Tl.", "limits": "There is no silicon channel, gate metal or fixed charge, and the layer was put at the interface by hand. The potentials have no explicit long-range electrostatics. PET-MAD's energies favour large dipoles more than r²SCAN's do, so it probably exaggerates differences between layers. The slab's free faces can set its gap. The melt's height is fixed by an assumed volume for each oxide, which the added thickness mostly repeats.", "note": "This is one small glass. Its step scatters from glass to glass by 0.6 to 1.2 V, depending on the layer, so only the mean of many is a prediction. A state's shares are as the DFT code divides it among the atoms, and another division would give other shares.", "zero_of_the_shifts": "The blank only adds HfO₂ to HfO₂, which should shift nothing, yet its vacuum step lies 0.26 ± 0.05 V from that of the stack with no layer, for an unknown cause. So the zero of these shifts is unsure by about that much, and those from the blank were mostly more negative than the measured ones.", "threshold_shift_of_all_cells_V": {"mean": -0.435, "standard_error": 0.077, "cells": 125, "mean_from_the_stack_with_no_layer": -0.174}, "r2SCAN": {"vacuum_step_hafnia_less_silica_eV": -1.163, "slab_gap_eV": 3.748, "highest_filled_state_shares": {"O": 0.95, "Si": 0.0, "Hf": 0.05, "Ga": 0.0, "Tl": 0.0}, "lowest_empty_state_shares": {"O": 0.43, "Si": 0.01, "Hf": 0.1, "Ga": 0.21, "Tl": 0.26}, "threshold_shift_V": -0.265, "largest_force_left_eV_per_angstrom": 0.084, "dopants": {"Ga": {"effective_coordination_number": 4.35, "oxygen_bond_angstrom": 1.904, "share_of_its_oxygens_on_Si": 0.2, "share_of_its_oxygens_on_Hf": 0.75}, "Tl": {"effective_coordination_number": 5.13, "oxygen_bond_angstrom": 2.906, "share_of_its_oxygens_on_Si": 0.18, "share_of_its_oxygens_on_Hf": 0.82}}, "Si_O_Si_bridges": 45, "oxygens_on_one_Si": 6, "O_O_bonds": 0}, "structure_from_the_learned_potentials": {"cell_angstrom": [10.5, 10.5, 29.0], "elements": "O Si Si Si O O O Si O O O Si Si O Si O Si Si Si O Si O O Si O O O Si Si O O O O O Si O O Si O O Si O O O O Si O O Si O O O O Si O Si O O O Si Si O O Si O O O O O O O O O O O O O O O Hf O O O Hf O O O Hf O O Hf O Hf O O O O Hf O O O Hf O O Hf O O Hf Hf Hf O O O Hf O Hf O O O O O Hf Hf Hf Hf O O O Hf Hf O O Hf O O O Hf Hf Hf O Hf O O O Ga O O Ga Ga Ga O O O O Tl Ga O O Ga Tl O O", "tags": "001111000001101110010001101001100011101001111100110101001111100011011110122121111112121212212111211222211221211221212212121221111222122211212221111111111111111111", "positions_angstrom": [[3.377, 3.662, 6.038], [4.443, 4.417, 7.022], [7.167, 6.59, 9.217], [3.129, 10.456, 12.428], [4.238, 7.216, 11.975], [10.188, 5.883, 11.516], [4.053, 10.207, 8.487], [3.452, 9.07, 7.484], [10.32, 10.194, 5.852], [0.429, 7.787, 7.135], [9.6, 4.135, 7.35], [2.985, 7.465, 12.989], [4.925, 0.231, 9.737], [0.727, 4.237, 5.394], [5.801, 6.862, 11.952], [5.185, 1.806, 9.507], [8.039, 9.04, 12.612], [1.226, 7.245, 8.483], [0.24, 4.218, 8.468], [1.342, 3.727, 11.868], [5.361, 7.169, 6.966], [0.87, 9.965, 8.306], [9.397, 2.346, 5.361], [9.812, 7.307, 10.815], [0.54, 1.45, 10.194], [4.699, 8.564, 6.58], [8.024, 1.917, 10.08], [9.644, 3.925, 5.763], [10.428, 0.563, 8.982], [9.381, 8.293, 12.048], [9.136, 10.211, 9.509], [4.219, 6.012, 6.899], [7.773, 5.666, 7.994], [6.551, 6.678, 5.974], [1.59, 2.252, 11.179], [4.989, 3.781, 11.187], [9.94, 3.796, 9.809], [0.819, 9.331, 6.806], [4.153, 10.435, 11.144], [2.749, 7.837, 8.322], [1.814, 3.294, 6.241], [8.515, 7.231, 9.833], [1.984, 1.113, 12.263], [3.889, 0.414, 13.783], [6.658, 3.227, 13.372], [0.723, 5.115, 12.516], [6.019, 4.172, 6.629], [0.948, 5.666, 8.58], [7.838, 0.323, 10.26], [6.456, 10.171, 9.697], [9.992, 1.498, 7.728], [6.732, 8.083, 12.415], [1.41, 1.772, 5.83], [4.305, 3.094, 9.874], [2.364, 9.515, 6.356], [7.235, 5.285, 6.484], [10.474, 4.68, 13.9], [2.851, 2.555, 10.243], [0.58, 7.779, 9.91], [8.792, 3.16, 10.799], [6.315, 4.133, 12.054], [4.112, 3.984, 8.547], [5.928, 7.349, 8.494], [10.37, 1.303, 6.147], [6.266, 6.247, 10.54], [9.349, 2.772, 12.246], [1.483, 3.366, 7.839], [7.85, 10.438, 11.83], [2.454, 8.969, 12.6], [7.596, 4.229, 11.066], [1.906, 6.233, 12.821], [8.346, 4.826, 5.368], [8.719, 3.79, 19.295], [3.459, 5.276, 21.822], [10.458, 0.025, 21.819], [8.695, 1.365, 20.028], [6.958, 7.803, 21.631], [5.266, 5.606, 16.017], [3.818, 1.416, 17.802], [3.428, 7.753, 19.519], [1.833, 6.475, 19.987], [6.049, 0.346, 15.792], [1.562, 3.761, 19.566], [10.459, 3.802, 23.207], [6.976, 1.2, 18.078], [8.707, 2.508, 23.579], [3.118, 4.081, 17.679], [1.708, 1.139, 22.101], [1.582, 0.934, 16.275], [5.208, 7.761, 23.587], [3.459, 3.801, 23.204], [5.11, 3.857, 19.289], [5.21, 1.138, 22.101], [7.752, 6.417, 17.627], [0.027, 0.776, 18.361], [3.75, 9.697, 16.634], [3.457, 2.55, 21.618], [8.62, 4.676, 17.388], [5.212, 1.359, 19.967], [1.712, 4.948, 23.638], [3.458, 0.023, 21.816], [8.708, 6.394, 22.118], [1.708, 2.508, 23.572], [8.687, 6.565, 20.079], [4.34, 7.467, 16.319], [8.709, 10.205, 23.635], [10.459, 5.278, 21.826], [5.365, 10.329, 18.218], [10.457, 9.058, 23.214], [2.071, 0.044, 18.149], [6.84, 3.78, 17.574], [5.208, 2.507, 23.573], [10.451, 2.554, 21.62], [8.574, 10.47, 18.552], [5.209, 4.947, 23.637], [10.444, 7.379, 19.422], [10.449, 7.805, 21.632], [8.706, 7.762, 23.593], [9.135, 8.567, 18.559], [6.957, 2.551, 21.619], [1.425, 8.748, 18.802], [8.708, 1.141, 22.104], [6.855, 2.714, 19.422], [5.211, 6.39, 22.115], [6.96, 3.8, 23.206], [1.925, 1.244, 19.859], [3.778, 9.66, 19.273], [5.657, 8.266, 17.614], [4.195, 0.979, 15.622], [3.458, 9.056, 23.21], [6.96, 5.276, 21.823], [1.71, 10.204, 23.632], [10.403, 2.604, 19.398], [5.207, 10.203, 23.633], [1.706, 7.762, 23.585], [8.71, 4.949, 23.639], [7.05, 7.49, 19.204], [3.448, 2.694, 19.45], [6.959, 9.056, 23.213], [3.118, 6.788, 17.692], [1.709, 6.391, 22.115], [6.959, 0.023, 21.819], [3.456, 7.801, 21.63], [6.901, 9.507, 19.332], [9.0, 3.44, 13.938], [8.967, 10.468, 16.554], [6.031, 5.538, 12.917], [7.802, 0.423, 15.182], [1.851, 5.252, 18.416], [10.284, 1.43, 16.376], [8.15, 9.417, 14.171], [5.209, 6.822, 19.91], [9.076, 1.823, 14.899], [3.511, 7.48, 14.518], [2.052, 3.59, 15.262], [4.978, 4.206, 17.322], [4.918, 3.012, 15.713], [8.062, 4.448, 15.298], [6.216, 4.224, 14.947], [9.472, 7.824, 15.79], [0.127, 5.884, 18.0], [10.184, 3.115, 17.265]]}, "structure_after_r2SCAN": {"cell_angstrom": [10.5, 10.5, 29.0], "elements": "O Si Si Si O O O Si O O O Si Si O Si O Si Si Si O Si O O Si O O O Si Si O O O O O Si O O Si O O Si O O O O Si O O Si O O O O Si O Si O O O Si Si O O Si O O O O O O O O O O O O O O O Hf O O O Hf O O O Hf O O Hf O Hf O O O O Hf O O O Hf O O Hf O O Hf Hf Hf O O O Hf O Hf O O O O O Hf Hf Hf Hf O O O Hf Hf O O Hf O O O Hf Hf Hf O Hf O O O Ga O O Ga Ga Ga O O O O Tl Ga O O Ga Tl O O", "tags": "001111000001101110010001101001100011101001111100110101001111100011011110122121111112121212212111211222211221211221212212121221111222122211212221111111111111111111", "positions_angstrom": [[3.377, 3.662, 6.038], [4.443, 4.417, 7.022], [7.197, 6.596, 9.191], [3.271, 10.39, 12.406], [4.345, 7.193, 11.822], [10.293, 5.803, 11.523], [4.053, 10.207, 8.487], [3.452, 9.07, 7.484], [10.32, 10.194, 5.852], [0.429, 7.787, 7.135], [9.6, 4.135, 7.35], [3.165, 7.378, 12.923], [4.987, 0.209, 9.694], [0.727, 4.237, 5.394], [5.888, 6.77, 11.882], [5.284, 1.778, 9.435], [8.13, 8.925, 12.587], [1.226, 7.245, 8.483], [0.24, 4.218, 8.468], [1.496, 3.673, 11.723], [5.361, 7.169, 6.966], [0.87, 9.965, 8.306], [9.397, 2.346, 5.361], [9.875, 7.218, 10.807], [0.584, 1.402, 10.197], [4.699, 8.564, 6.58], [8.056, 1.858, 10.122], [9.644, 3.925, 5.763], [10.428, 0.563, 8.982], [9.479, 8.206, 12.03], [9.166, 10.178, 9.507], [4.219, 6.012, 6.899], [7.773, 5.666, 7.994], [6.551, 6.678, 5.974], [1.7, 2.154, 11.13], [5.006, 3.751, 11.116], [9.957, 3.754, 9.797], [0.819, 9.331, 6.806], [4.227, 10.376, 11.089], [2.749, 7.837, 8.322], [1.814, 3.294, 6.241], [8.568, 7.179, 9.832], [2.11, 1.047, 12.259], [4.157, 0.33, 13.68], [6.558, 3.028, 13.234], [0.914, 5.039, 12.438], [6.019, 4.172, 6.629], [0.948, 5.666, 8.58], [7.875, 0.263, 10.281], [6.506, 10.122, 9.684], [9.992, 1.498, 7.728], [6.829, 7.977, 12.359], [1.41, 1.772, 5.83], [4.357, 3.032, 9.817], [2.364, 9.515, 6.356], [7.235, 5.285, 6.484], [10.829, 4.508, 13.867], [2.945, 2.37, 10.156], [0.62, 7.76, 9.92], [8.845, 3.102, 10.807], [6.327, 4.051, 12.013], [4.112, 3.984, 8.547], [5.928, 7.349, 8.494], [10.37, 1.303, 6.147], [6.333, 6.145, 10.476], [9.502, 2.666, 12.198], [1.483, 3.366, 7.839], [7.913, 10.341, 11.842], [2.612, 8.906, 12.67], [7.667, 4.163, 11.106], [2.063, 6.183, 12.712], [8.346, 4.826, 5.368], [9.344, 3.288, 19.133], [4.117, 4.737, 21.626], [11.116, -0.514, 21.623], [9.368, 0.834, 19.843], [7.615, 7.264, 21.436], [5.72, 5.199, 15.915], [4.368, 0.951, 17.716], [4.112, 7.27, 19.313], [2.483, 5.984, 19.798], [6.437, -0.049, 15.823], [2.15, 3.267, 19.438], [11.117, 3.263, 23.012], [7.663, 0.772, 17.868], [9.365, 1.969, 23.383], [3.709, 3.653, 17.599], [2.366, 0.599, 21.906], [2.269, 0.626, 16.071], [5.865, 7.221, 23.391], [4.117, 3.261, 23.009], [5.696, 3.347, 19.211], [5.868, 0.598, 21.906], [8.364, 6.005, 17.402], [0.674, 0.336, 18.1], [4.198, 9.254, 16.49], [4.115, 2.01, 21.422], [9.21, 4.231, 17.269], [5.886, 0.833, 19.768], [2.37, 4.409, 23.443], [4.116, -0.517, 21.62], [9.366, 5.855, 21.923], [2.365, 1.969, 23.376], [9.314, 6.062, 19.873], [4.807, 7.089, 16.127], [9.366, 9.666, 23.44], [11.117, 4.739, 21.63], [5.978, 9.903, 18.001], [11.115, 8.518, 23.018], [2.684, -0.462, 17.99], [7.407, 3.401, 17.509], [5.866, 1.968, 23.378], [11.109, 2.014, 21.425], [9.221, 9.998, 18.34], [5.867, 4.408, 23.441], [11.072, 6.906, 19.246], [11.107, 7.266, 21.437], [9.364, 7.222, 23.398], [9.77, 8.098, 18.39], [7.615, 2.012, 21.423], [2.025, 8.284, 18.662], [9.366, 0.602, 21.908], [7.47, 2.219, 19.267], [5.868, 5.85, 21.919], [7.618, 3.261, 23.011], [2.518, 0.74, 19.706], [4.388, 9.183, 19.089], [6.129, 7.794, 17.47], [4.525, 0.643, 15.564], [4.116, 8.517, 23.015], [7.618, 4.737, 21.628], [2.367, 9.664, 23.437], [11.022, 2.107, 19.221], [5.865, 9.664, 23.438], [2.364, 7.222, 23.39], [9.368, 4.41, 23.444], [7.686, 7.028, 19.005], [4.022, 2.214, 19.316], [7.616, 8.516, 23.017], [3.65, 6.353, 17.496], [2.366, 5.852, 21.92], [7.617, -0.516, 21.623], [4.114, 7.262, 21.434], [7.528, 9.04, 19.066], [9.507, 3.154, 13.934], [9.584, 10.042, 16.343], [6.082, 5.463, 12.848], [8.219, 0.153, 15.231], [2.415, 4.773, 18.29], [10.92, 1.028, 16.172], [8.302, 9.178, 14.152], [5.866, 6.295, 19.711], [9.578, 1.483, 14.798], [3.804, 7.204, 14.398], [2.687, 3.553, 15.085], [5.554, 3.821, 17.291], [5.385, 2.583, 15.735], [8.434, 4.019, 15.186], [6.585, 3.816, 14.882], [9.867, 7.414, 15.513], [0.711, 5.399, 17.83], [10.781, 2.704, 17.063]]}, "run_times": ["melt and quench of 2 cells with the learned potential PET-MAD, 64 runs (162 atoms): 3,101 to 7,456 s each on 4 vCPUs (AMD EPYC, Intel Xeon).", "r²SCAN relaxation, 126 runs (162 atoms): 112 to 1,014 s each on 16 vCPUs (AMD EPYC, Intel Xeon).", "HSE06 single point, 4 runs (162 atoms): 435 to 557 s each on 16 vCPUs (AMD EPYC)."]}